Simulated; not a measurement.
{"series": "added Br, on bare Al(111)", "what_changes": "the coverage", "about": "These values are gathered from the members' own records, and the series may have further members that aren't given here. A pair of members is compared in the methods that have both. The methods disagree on it if two put it in opposite orders, each by more than any stated margin, and it's otherwise too close to tell if one is within that margin. Signs are counted likewise. A percentage is null where the mean size is within the margin. Agreement between methods doesn't show that they're right.", "quantities": [{"quantity": "the mean energy of 1/2 Br₂(g) → Br(surface), in eV", "methods_and_checks": ["r²SCAN+rVV10, on the lowest structures that a search on learned potentials and DFT's relaxations found. A mean or a change counts from the starting surface. RPBE and rev-vdW-DF2 are single points on the r²SCAN+rVV10 structures and lattice, and of those only rev-vdW-DF2 has dispersion. The cell keeps the untreated lattice, so a modified layer can be strained. Energies have no zero-point, thermal or spin–orbit terms, and none is a barrier. Against measurements, r²SCAN+rVV10 overbound atoms on metals by a mean 12% of their bonds (28% for halogens), where RPBE erred by 5%, and its shifts of levels were off by 38%. Both missed our marks."], "members": [{"member": "1.2 per nm², or 1/12 for each (1×1) cell of the unreconstructed face", "note": "The added atoms lie on the surface, and break none of its back bonds.", "r²SCAN+rVV10": -1.9, "RPBE": -1.51, "rev-vdW-DF2": -1.81}, {"member": "3.6 per nm², or 1/4 for each (1×1) cell of the unreconstructed face", "note": "The added atoms lie on the surface, and break none of its back bonds.", "r²SCAN+rVV10": -1.86, "RPBE": -1.46, "rev-vdW-DF2": -1.77}, {"member": "4.8 per nm², or 1/3 for each (1×1) cell of the unreconstructed face", "note": "Back bonds broken in the cell: 8. Added atoms that lie beneath a neighbour: 0. Atoms other than H, N, O, S and halogens that lie over 1.2 Å from the starting places that they best match: 1 Al (up to 3.7 Å; 1 lifted by over 1.5 Å, and at most 2.4).", "r²SCAN+rVV10": -1.89, "RPBE": -1.45, "rev-vdW-DF2": -1.79}, {"member": "7.3 per nm², or 1/2 for each (1×1) cell of the unreconstructed face", "note": "Back bonds broken in the cell: 9. Added atoms that lie beneath a neighbour: 3. Atoms other than H, N, O, S and halogens that lie over 1.2 Å from the starting places that they best match: 1 Al (up to 5.8 Å; 1 lifted by over 1.5 Å, and at most 3.8).", "r²SCAN+rVV10": -1.94, "RPBE": -1.46, "rev-vdW-DF2": -1.82}, {"member": "10.9 per nm², or 3/4 for each (1×1) cell of the unreconstructed face", "note": "Back bonds broken in the cell: 17. Added atoms that lie beneath a neighbour: 4. Atoms other than H, N, O, S and halogens that lie over 1.2 Å from the starting places that they best match: 2 Al (up to 5.2 Å; 2 lifted by over 1.5 Å, and at most 3.7).", "r²SCAN+rVV10": -1.91, "RPBE": -1.4, "rev-vdW-DF2": -1.79}, {"member": "14.5 per nm², or 1 for each (1×1) cell of the unreconstructed face", "note": "Back bonds broken in the cell: 24. Added atoms that lie beneath a neighbour: 4. Atoms other than H, N, O, S and halogens that lie over 1.2 Å from the starting places that they best match: 3 Al (up to 6.5 Å; 3 lifted by over 1.5 Å, and at most 5.7).", "r²SCAN+rVV10": -1.89, "RPBE": -1.41, "rev-vdW-DF2": -1.75}], "agreement": {"margin": 0.03, "all methods": {"on_each_member's_sign": {"agree": 6, "disagree": 0}, "on_each_pair's_order": {"agree": 2, "disagree": 2, "too_close_to_tell": 11}}, "RPBE against r²SCAN+rVV10": {"on_each_member's_sign": {"agree": 6, "disagree": 0}, "on_each_pair's_order": {"agree": 2, "disagree": 2, "too_close_to_tell": 11}, "mean_difference": 0.45, "mean_absolute_difference_as_percent_of_the_mean_size": 23.7, "mean_absolute_difference_in_changes_between_members_as_percent_of_their_mean_size": 187.2}, "rev-vdW-DF2 against r²SCAN+rVV10": {"on_each_member's_sign": {"agree": 6, "disagree": 0}, "on_each_pair's_order": {"agree": 3, "disagree": 0, "too_close_to_tell": 12}, "mean_difference": 0.11, "mean_absolute_difference_as_percent_of_the_mean_size": 5.8, "mean_absolute_difference_in_changes_between_members_as_percent_of_their_mean_size": 76.6}}}, {"quantity": "the change of the work function, in eV", "methods_and_checks": [{"for": ["1.2 per nm², or 1/12 for each (1×1) cell of the unreconstructed face", "3.6 per nm², or 1/4 for each (1×1) cell of the unreconstructed face"], "about": "r²SCAN+rVV10, on the lowest structures that a search on learned potentials and DFT's relaxations found. A mean or a change counts from the starting surface. RPBE and rev-vdW-DF2 are single points on the r²SCAN+rVV10 structures and lattice, and of those only rev-vdW-DF2 has dispersion. The cell keeps the untreated lattice, so a modified layer can be strained. Energies have no zero-point, thermal or spin–orbit terms, and none is a barrier. Against measurements, r²SCAN+rVV10 overbound atoms on metals by a mean 12% of their bonds (28% for halogens), where RPBE erred by 5%, and its shifts of levels were off by 38%. Both missed our marks."}, {"for": ["4.8 per nm², or 1/3 for each (1×1) cell of the unreconstructed face", "7.3 per nm², or 1/2 for each (1×1) cell of the unreconstructed face", "10.9 per nm², or 3/4 for each (1×1) cell of the unreconstructed face", "14.5 per nm², or 1 for each (1×1) cell of the unreconstructed face"], "about": "r²SCAN+rVV10, on the lowest structures that a search on learned potentials and DFT's relaxations found. A mean or a change counts from the starting surface. RPBE and rev-vdW-DF2 are single points on the r²SCAN+rVV10 structures and lattice, and of those only rev-vdW-DF2 has dispersion. The cell keeps the untreated lattice, so a modified layer can be strained. Energies have no zero-point, thermal or spin–orbit terms, and none is a barrier. Against measurements, r²SCAN+rVV10 overbound atoms on metals by a mean 12% of their bonds (28% for halogens), where RPBE erred by 5%, and its shifts of levels were off by 38%. Both missed our marks. A rebuilt layer's shift of levels depends on the structure that its search ended in, which all the methods share. In 76 such layers a second search moved it by a mean 22% (0.24 eV) in r²SCAN+rVV10, and by up to 2 eV, with a change of sign. It moved 78 plain overlayers' shifts by a mean 4%, and seven of those by 0.05 to 0.5 eV."}], "members": [{"member": "1.2 per nm², or 1/12 for each (1×1) cell of the unreconstructed face", "r²SCAN+rVV10": 0.62, "RPBE": 0.61, "rev-vdW-DF2": 0.61}, {"member": "3.6 per nm², or 1/4 for each (1×1) cell of the unreconstructed face", "r²SCAN+rVV10": 1.38, "RPBE": 1.34, "rev-vdW-DF2": 1.35}, {"member": "4.8 per nm², or 1/3 for each (1×1) cell of the unreconstructed face", "r²SCAN+rVV10": 0.9, "RPBE": 0.89, "rev-vdW-DF2": 0.91}, {"member": "7.3 per nm², or 1/2 for each (1×1) cell of the unreconstructed face", "r²SCAN+rVV10": 1.11, "RPBE": 1.11, "rev-vdW-DF2": 1.12}, {"member": "10.9 per nm², or 3/4 for each (1×1) cell of the unreconstructed face", "r²SCAN+rVV10": 1.41, "RPBE": 1.38, "rev-vdW-DF2": 1.39}, {"member": "14.5 per nm², or 1 for each (1×1) cell of the unreconstructed face", "r²SCAN+rVV10": 1.19, "RPBE": 1.2, "rev-vdW-DF2": 1.19}], "agreement": {"margin": 0.03, "all methods": {"on_each_member's_sign": {"agree": 6, "disagree": 0}, "on_each_pair's_order": {"agree": 14, "disagree": 0, "too_close_to_tell": 1}}, "RPBE against r²SCAN+rVV10": {"on_each_member's_sign": {"agree": 6, "disagree": 0}, "on_each_pair's_order": {"agree": 14, "disagree": 0, "too_close_to_tell": 1}, "mean_difference": -0.0133, "mean_absolute_difference_as_percent_of_the_mean_size": 1.5, "mean_absolute_difference_in_changes_between_members_as_percent_of_their_mean_size": 6.2}, "rev-vdW-DF2 against r²SCAN+rVV10": {"on_each_member's_sign": {"agree": 6, "disagree": 0}, "on_each_pair's_order": {"agree": 14, "disagree": 0, "too_close_to_tell": 1}, "mean_difference": -0.00667, "mean_absolute_difference_as_percent_of_the_mean_size": 1.2, "mean_absolute_difference_in_changes_between_members_as_percent_of_their_mean_size": 5.5}}}, {"quantity": "the energy to take off AlBr(g), in eV", "methods_and_checks": ["r²SCAN+rVV10. Each value is one local removal from the lowest structure that a search found, with ligands from within 5 Å. What stays behind was only relaxed, so a value is an upper bound, and can jump by several eV between members with the atom that was within reach and how well its hole heals. All the methods share those structures, so their agreement doesn't make such a jump a trend in etching. None has been checked against a measurement. RPBE and rev-vdW-DF2 are single points on the r²SCAN+rVV10 structures and lattice, and of those only rev-vdW-DF2 has dispersion. The cell keeps the untreated lattice, so a modified layer can be strained. Energies have no zero-point, thermal or spin–orbit terms, and none is a barrier."], "members": [{"member": "1.2 per nm², or 1/12 for each (1×1) cell of the unreconstructed face", "note": "Bonds cut: 9 Al–Al and 1 Al–Br. It had none of its 1 ligand, and took 1 from other atoms.", "r²SCAN+rVV10": 2.78, "RPBE": 1.92, "rev-vdW-DF2": 2.23}, {"member": "3.6 per nm², or 1/4 for each (1×1) cell of the unreconstructed face", "note": "Bonds cut: 9 Al–Al and 1 Al–Br. It had none of its 1 ligand, and took 1 from other atoms. With the rest in its lowest known form it would be 2.22 eV in r²SCAN+rVV10.", "r²SCAN+rVV10": 2.34, "RPBE": 1.58, "rev-vdW-DF2": 1.9}, {"member": "4.8 per nm², or 1/3 for each (1×1) cell of the unreconstructed face", "note": "Bonds cut: 1 Al–Al and 2 Al–Br. It had 1 of its 1 ligand already. With the rest in its lowest known form it would be 2.15 eV in r²SCAN+rVV10.", "r²SCAN+rVV10": 2.27, "RPBE": 1.53, "rev-vdW-DF2": 1.89}, {"member": "7.3 per nm², or 1/2 for each (1×1) cell of the unreconstructed face", "note": "Bonds cut: 3 Al–Br. It had 1 of its 1 ligand already.", "r²SCAN+rVV10": 2.37, "RPBE": 1.7, "rev-vdW-DF2": 1.94}, {"member": "10.9 per nm², or 3/4 for each (1×1) cell of the unreconstructed face", "note": "Bonds cut: 1 Al–Br and 8 Al–Al. It had none of its 1 ligand, and took 1 from other atoms.", "r²SCAN+rVV10": 2.19, "RPBE": 1.28, "rev-vdW-DF2": 1.73}, {"member": "14.5 per nm², or 1 for each (1×1) cell of the unreconstructed face", "note": "Bonds cut: 3 Al–Br. It had 1 of its 1 ligand already.", "r²SCAN+rVV10": 2.5, "RPBE": 2.04, "rev-vdW-DF2": 2.02}], "agreement": {"margin": 0.03, "all methods": {"on_each_member's_sign": {"agree": 6, "disagree": 0}, "on_each_pair's_order": {"agree": 12, "disagree": 1, "too_close_to_tell": 2}}, "RPBE against r²SCAN+rVV10": {"on_each_member's_sign": {"agree": 6, "disagree": 0}, "on_each_pair's_order": {"agree": 13, "disagree": 1, "too_close_to_tell": 1}, "mean_difference": -0.733, "mean_absolute_difference_as_percent_of_the_mean_size": 30.4, "mean_absolute_difference_in_changes_between_members_as_percent_of_their_mean_size": 77.4}, "rev-vdW-DF2 against r²SCAN+rVV10": {"on_each_member's_sign": {"agree": 6, "disagree": 0}, "on_each_pair's_order": {"agree": 13, "disagree": 0, "too_close_to_tell": 2}, "mean_difference": -0.457, "mean_absolute_difference_as_percent_of_the_mean_size": 19.0, "mean_absolute_difference_in_changes_between_members_as_percent_of_their_mean_size": 27.8}}}, {"quantity": "the energy to take off AlBr₂(g), in eV", "methods_and_checks": ["r²SCAN+rVV10. Each value is one local removal from the lowest structure that a search found, with ligands from within 5 Å. What stays behind was only relaxed, so a value is an upper bound, and can jump by several eV between members with the atom that was within reach and how well its hole heals. All the methods share those structures, so their agreement doesn't make such a jump a trend in etching. None has been checked against a measurement. RPBE and rev-vdW-DF2 are single points on the r²SCAN+rVV10 structures and lattice, and of those only rev-vdW-DF2 has dispersion. The cell keeps the untreated lattice, so a modified layer can be strained. Energies have no zero-point, thermal or spin–orbit terms, and none is a barrier."], "members": [{"member": "4.8 per nm², or 1/3 for each (1×1) cell of the unreconstructed face", "note": "Bonds cut: 1 Al–Al and 1 Al–Br. It had 2 of its 2 ligands already.", "r²SCAN+rVV10": 2.48, "RPBE": 1.65, "rev-vdW-DF2": 2.4}, {"member": "7.3 per nm², or 1/2 for each (1×1) cell of the unreconstructed face", "note": "Bonds cut: 2 Al–Br. It had 2 of its 2 ligands already.", "r²SCAN+rVV10": 2.53, "RPBE": 1.75, "rev-vdW-DF2": 2.42}, {"member": "10.9 per nm², or 3/4 for each (1×1) cell of the unreconstructed face", "note": "Bonds cut: 2 Al–Br. It had 2 of its 2 ligands already.", "r²SCAN+rVV10": 2.25, "RPBE": 1.18, "rev-vdW-DF2": 2.15}], "agreement": {"margin": 0.03, "all methods": {"on_each_member's_sign": {"agree": 3, "disagree": 0}, "on_each_pair's_order": {"agree": 2, "disagree": 0, "too_close_to_tell": 1}}, "RPBE against r²SCAN+rVV10": {"on_each_member's_sign": {"agree": 3, "disagree": 0}, "on_each_pair's_order": {"agree": 3, "disagree": 0}, "mean_difference": -0.893, "mean_absolute_difference_as_percent_of_the_mean_size": 36.9, "mean_absolute_difference_in_changes_between_members_as_percent_of_their_mean_size": 103.6}, "rev-vdW-DF2 against r²SCAN+rVV10": {"on_each_member's_sign": {"agree": 3, "disagree": 0}, "on_each_pair's_order": {"agree": 2, "disagree": 0, "too_close_to_tell": 1}, "mean_difference": -0.0967, "mean_absolute_difference_as_percent_of_the_mean_size": 4.0, "mean_absolute_difference_in_changes_between_members_as_percent_of_their_mean_size": 10.7}}}, {"quantity": "the energy to take off AlBr₃(g), in eV", "methods_and_checks": ["r²SCAN+rVV10. Each value is one local removal from the lowest structure that a search found, with ligands from within 5 Å. What stays behind was only relaxed, so a value is an upper bound, and can jump by several eV between members with the atom that was within reach and how well its hole heals. All the methods share those structures, so their agreement doesn't make such a jump a trend in etching. None has been checked against a measurement. RPBE and rev-vdW-DF2 are single points on the r²SCAN+rVV10 structures and lattice, and of those only rev-vdW-DF2 has dispersion. The cell keeps the untreated lattice, so a modified layer can be strained. Energies have no zero-point, thermal or spin–orbit terms, and none is a barrier."], "members": [{"member": "4.8 per nm², or 1/3 for each (1×1) cell of the unreconstructed face", "note": "Bonds cut: 1 Al–Al and 1 Al–Br. It had 3 of its 3 ligands already.", "r²SCAN+rVV10": 1.34, "RPBE": 0.34, "rev-vdW-DF2": 1.33}, {"member": "7.3 per nm², or 1/2 for each (1×1) cell of the unreconstructed face", "note": "Bonds cut: 2 Al–Br. It had 3 of its 3 ligands already.", "r²SCAN+rVV10": 1.32, "RPBE": 0.36, "rev-vdW-DF2": 1.33}, {"member": "10.9 per nm², or 3/4 for each (1×1) cell of the unreconstructed face", "note": "Bonds cut: 2 Al–Br. It had 3 of its 3 ligands already.", "r²SCAN+rVV10": 0.92, "RPBE": -0.6, "rev-vdW-DF2": 0.87}, {"member": "14.5 per nm², or 1 for each (1×1) cell of the unreconstructed face", "note": "Bonds cut: 1 Al–Br. It had 3 of its 3 ligands already.", "r²SCAN+rVV10": 1.09, "RPBE": -0.2, "rev-vdW-DF2": 0.95}], "agreement": {"margin": 0.03, "all methods": {"on_each_member's_sign": {"agree": 2, "disagree": 2}, "on_each_pair's_order": {"agree": 5, "disagree": 0, "too_close_to_tell": 1}}, "RPBE against r²SCAN+rVV10": {"on_each_member's_sign": {"agree": 2, "disagree": 2}, "on_each_pair's_order": {"agree": 5, "disagree": 0, "too_close_to_tell": 1}, "mean_difference": -1.19, "mean_absolute_difference_as_percent_of_the_mean_size": 102.1, "mean_absolute_difference_in_changes_between_members_as_percent_of_their_mean_size": 132.2}, "rev-vdW-DF2 against r²SCAN+rVV10": {"on_each_member's_sign": {"agree": 4, "disagree": 0}, "on_each_pair's_order": {"agree": 5, "disagree": 0, "too_close_to_tell": 1}, "mean_difference": -0.0475, "mean_absolute_difference_as_percent_of_the_mean_size": 4.5, "mean_absolute_difference_in_changes_between_members_as_percent_of_their_mean_size": 32.9}}}]}